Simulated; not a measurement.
{"formula": "SrIrSi", "space_group": "P2_13", "property": "optical response and colour of a metal", "method": {"name": "r²SCAN", "program": "dft", "known_error": "In our tests on 21 metals, its reflectance near 633 nm missed the measured one by 4 percentage points in the median, but by 19 to 28 in copper, TiN and AuAl₂, and in an earlier test by 38 in VN."}, "notes": ["The spectrum is that of independent particles, without local fields or spin–orbit coupling. The free electrons' damping isn't calculated, but taken as 0.1 eV. The transitions between bands are smeared by 0.1 eV, and their lifetimes, which would smooth peaks and dips, are left out.", "A reflectance is a flat surface's at normal incidence, and the colour is that of its mirror reflection in daylight. They and ε are means over polarisations. The film is free-standing and has that mean ε, and the sunlight is AM1.5G. The sphere is far smaller than the wavelength, and a value for a range is a mean over photon energy. The dip is the lowest clear local minimum from 390 to 750 nm, and its place is only rough.", "The lowest plasmon is taken as the first energy at which ε₁ rises through zero with an ε₂ under 2, or under 5 if that zero is sharp. The strongest peak of energy loss can lie far higher. Over 8 eV ε₁ often grazes zero, so the plasmon can be many eV wide, and another zero could have counted. Its energy hasn't been tested against measurement."], "structure": {"cell": {"a": 6.479}, "sites": [["Sr", "4a", 0.1098, 0.1098, 0.1098], ["Ir", "4a", 0.8382, 0.8382, 0.8382], ["Si", "4a", 0.4028, 0.4028, 0.4028]], "relaxed_in": "r²SCAN", "starting_structure": "a calculated one from the Alexandria database"}, "values": {"unscreened_plasma_energy_of_free_electrons_eV": 3.52, "lowest_plasmon_eV": 13.9, "interband_onset_eV": null, "reflectance_percent": {"450 nm": 49, "550 nm": 50, "633 nm": 50, "650 nm": 48}, "permittivity_at_633_nm": {"ε1": 7.0, "ε2": 21}, "dip_in_reflectance": {"wavelength_nm": 530, "reflectance_percent": 48}, "interband_ε2": {"0.5 eV": 54, "0.75 eV": 16, "1 eV": 12, "1.25 eV": 9.5, "1.5 eV": 11, "2 eV": 21, "3 eV": 13, "5 eV": 6.4}, "colour_CIELAB": {"L*": 76, "a*": 2, "b*": 1, "C*": 2}, "sunlight_absorbed_by_an_opaque_piece_percent": 49, "daylight_through_a_10_nm_film_percent": 26, "absorption_of_a_small_sphere_in_water_um2_per_um3": {"400 to 700 nm": 17, "700 to 1350 nm": 8.8}, "mean_interband_ε2_from_800_to_2500_nm": 16}, "ground_state": {"method": "r²SCAN", "program": "dft", "energy_above_hull_meV_per_atom": 33, "magnetic_order": "none"}, "notes_on_the_results": {"notes": ["The mean ε₁ first rises through zero at 1.22 eV, but with an ε₂ of 10 that is too damped to count as a plasmon. The lowest zero that is sharp, or has little loss, is the plasmon at 13.90 eV.", "Up to 8 eV, the mean ε₂ of the transitions between bands has local peaks of 21 at 2.0 eV and 6.7 at 4.9 eV. It is already over 1 at 0.3 eV, the lowest energy that is looked at, so no onset is given. A clear window, in which it stays under 1 just above the plasmon, is looked for only where the plasmon lies under 5 eV.", "Between 0.5 and 5 eV, a small sphere of it in water absorbs with its most prominent peak at 3.76 eV, where its cross-section for each volume is 67 μm² per μm³ and ε is −1.5 + 5.2i. The sphere's plasmon needs ε₁ near −3.5 and a small ε₂.", "The remaining notes are on the crystal's structure and ground state.", "The crystal lies 33 meV per atom above another structure of this formula, one from OQMD in space group P4/nmm."]}, "run_times": {"this_property": ["r²SCAN single point with independent-particle optics (12 atoms, 250 k-points, 181 bands, k·p interpolation between the k-points): 97 s on 4 vCPUs (AMD EPYC)."]}}